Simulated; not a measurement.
{"formula": "La21Mn8C12Sb7", "space_group": "Fm-3m", "property": "relaxed structure and formation energy", "method": {"name": "r²SCAN", "program": "dft", "known_error": "On magnetic metals in our tests, it missed measured formation enthalpies by 0.08 eV per atom and volumes by 2% on average. Its competing phases and elements may have used any of our builds. Put on one zero, their energies agreed within 0.13 meV per atom in nine of ten, but about one magnetic run in fifty ended in another state."}, "notes": ["A learned potential took the relaxation's first steps, and DFT finished it. No distortion of lower symmetry was looked for, except any that an order of spins or orbitals brings, so the crystal may be unstable against one.", "The values with spin–orbit coupling rest on a further run, with no atom moved and the spins started along c. All the others leave it out.", "The hull is built from a list of measured and predicted phases of these elements, in the same method. Most of those were relaxed by a learned potential and then loosely by DFT, which in a few left the potential's cell as it was.", "In our tests the cohesive energies of 22 transition metals missed by 0.4 eV per atom on average, and a compound carries its elements' errors in proportion.", "The states at the Fermi level are averaged over about 0.1 eV.", "A label such as La1 counts that element's sites, in the structure's order.", "Our list of phases has no other structure of this formula, so none was compared.", "r²SCAN can give a metal moments that are too large, or that the real one lacks, and can choose the wrong order."], "caution": "Some of these results are doubtful; see the notes after them.", "structure": {"cell": {"a": 16.609}, "sites": [["La", "4a", 0, 0, 0], ["La", "32f", 0.1369, 0.1369, 0.1369], ["La", "48i", 0.5, 0.1702, 0.1702], ["Mn", "32f", 0.3065, 0.3065, 0.3065], ["C", "48g", 0.1043, 0.25, 0.25], ["Sb", "4b", 0.5, 0.5, 0.5], ["Sb", "24e", 0.2065, 0, 0]], "relaxed_in": "r²SCAN", "before_relaxation": {"source": "a measured one from the Crystallography Open Database", "space_group": "Fm-3m", "cell": {"a": 16.483}, "sites": [["La", "4a", 0, 0, 0], ["La", "32f", 0.135, 0.135, 0.135], ["La", "48i", 0.5, 0.1696, 0.1696], ["Mn", "32f", 0.3039, 0.3039, 0.3039], ["C", "48g", 0.1056, 0.25, 0.25], ["Sb", "4b", 0.5, 0.5, 0.5], ["Sb", "24e", 0.209, 0, 0]]}}, "values": {"formation_energy_eV_per_atom": -0.705, "energy_above_hull_meV_per_atom": 0, "cohesive_energy_eV_per_atom": 5.24, "band_gap_eV": 0.0, "states_at_fermi_level_per_eV_per_atom": 0.5, "unenhanced_sommerfeld_coefficient_mJ_per_K2_per_mol_of_atoms": 1.18, "density_g_per_cm3": 6.31, "volume_Å3_per_atom": 23.86, "magnetic_order": "antiferromagnetic", "kind_of_order_is_decided_in_this_method": true, "net_moment_μB_per_formula_unit": 0.0, "formation_energy_with_spin_orbit_eV_per_atom": -0.707, "band_gap_with_spin_orbit_eV": 0.0, "states_at_fermi_level_with_spin_orbit_per_eV_per_atom": 0.5, "dimensions_of_bonding": 3, "is_polar": false, "nearest_neighbours_Å": {"Mn–C": 1.99, "La–C": 2.55, "La–Sb": 3.42}, "neighbours": {"La1": "6 Sb at 3.43 Å and 8 La at 3.94 Å", "La2": "3 C at 2.71 Å, 3 Mn at 3.11 Å, 3 Sb at 3.42 Å and 7 La (1 at 3.94 and 6 at 3.97 Å)", "La3": "2 C at 2.55 Å (85° apart), 2 Mn at 3.26 Å, 3 Sb (2 at 3.49 and 1 at 4.00 Å) and 9 La (1 at 3.75, 4 at 3.97 and 4 at 4.00 Å)", "Mn": "3 C at 1.99 Å, 3 Mn at 2.65 Å and 6 La (3 at 3.11 and 3 at 3.26 Å)", "C": "2 Mn at 1.99 Å (84° apart) and 4 La (2 at 2.55 and 2 at 2.71 Å) [CMn₂La₄ octahedron, angles 81 to 98°]", "Sb1": "12 La at 4.00 Å [cuboctahedron]", "Sb2": "9 La (4 at 3.42, 1 at 3.43 and 4 at 3.49 Å)"}, "lowest_mixture_of_other_formulas": [{"formula": "La11Mn3C18", "space_group": "R-3", "share_of_atoms": 0.444, "formation_energy_eV_per_atom": -0.378, "structure_is_from": "the Materials Project"}, {"formula": "La2Sb", "space_group": "I4/mmm", "share_of_atoms": 0.417, "formation_energy_eV_per_atom": -1.083, "structure_is_from": "the Materials Project"}, {"formula": "Mn", "share_of_atoms": 0.125}, {"formula": "LaSb", "space_group": "Fm-3m", "share_of_atoms": 0.014, "formation_energy_eV_per_atom": -1.534, "structure_is_from": "the Materials Project"}], "energy_above_that_mixture_meV_per_atom": -65}, "measured": ["Measured at 295 K: a = 16.483 Å (Zaikina et al., Chemistry of Materials, 2011; COD 4000719). The relaxed volume is 2.3% larger. In the measured cell, the relaxed fractional coordinates put every atom within 0.08 Å of its measured place.", "Measured: volume 23.32 Å³/atom (295 K, diffraction)."], "notes_on_the_results": {"notes": ["Through its 3 C, La2 shares edges with 3 Mn, and corners with 9 La (La–C–La 98 to 157°). Through its 2 C, La3 shares an edge with 1 La, and corners with 4 La (La–C–La 98°) and 4 Mn. Through its 3 C, Mn shares edges with 3 La, and corners with 6 La and 3 Mn (Mn–C–Mn 84°). That count leaves out Sb.", "The formation energy is relative to double hcp La, antiferromagnetic δ-Mn (lower in r²SCAN than its usual form), graphite and rhombohedral Sb.", "The relaxed crystal is itself among the listed phases, one from the Materials Project, and the Materials Project or the COD lists a sample in its space group.", "In its magnetic order, a distortion strains the crystal by up to 0.3% and shifts atoms by up to 0.04 Å, which is averaged out in the structure that is given."]}, "run_times": {"relaxation_and_ground_state": ["The learned potential PET-OMat, first guess at the structure, which DFT may not use (48 atoms): 8 s on 4 vCPUs (Intel Xeon).", "r²SCAN single point (48 atoms, 2×2×2 k-mesh, spin-polarised): 53 s on 4 vCPUs (AMD EPYC).", "r²SCAN single point, 18 runs (light settings): from 17 s (48 atoms, 4×4×4 k-mesh) to 3.4 min (48 atoms, 4×4×4 k-mesh, spin-polarised) on 16 vCPUs (AMD EPYC), summing to 30 min.", "r²SCAN relaxation, 8 runs: from 56 s (48 atoms, 4×4×4 k-mesh, 8 steps) to 9.0 min (48 atoms, 4×4×4 k-mesh, spin-polarised, 10 steps) on 16 vCPUs (AMD EPYC), summing to 36 min.", "r²SCAN single point with band energies (48 atoms, 75 k-points, bands at 37 k-points, spin-polarised): 3.5 min on 16 vCPUs (AMD EPYC).", "r²SCAN single point with density of states (48 atoms, 16 k-points, 128-point k-mesh for the density of states, spin-polarised): 1.8 min on 16 vCPUs (AMD EPYC).", "r²SCAN+SOC single point with density of states (48 atoms, 16 k-points, 128-point k-mesh for the density of states): 4.6 min on 16 vCPUs (AMD EPYC).", "Together these used 20 vCPU-hours."]}}